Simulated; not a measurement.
{"formula": "LaCuNb2O7Br", "space_group": "P4/mmm", "property": "a calculation that gave no result", "of": {"calculation": "magnetocrystalline anisotropy", "settings": {"functional": "r2SCAN", "self-consistent": false}}, "method": {"name": "magnetocrystalline anisotropy, for the crystal as relaxed in r²SCAN+U (U = 3 eV on Cu)", "program": "dft"}, "notes": ["The remaining notes are on the crystal's structure and ground state.", "A real form can lie above another if it is made at high pressure or temperature. DFT can also misrank two forms, as r²SCAN puts rutile above anatase, and hcp Co above bcc.", "In our tests on ten oxides and oxychlorides of divalent Cu, the gap in r²SCAN with a U missed measured ones by 0.4 eV on average, and was from 1.0 too narrow to 0.4 too wide.", "r²SCAN+U can choose the wrong magnetic order, or give one to a crystal that really has none."], "caution": "The crystal's structure or ground state is in some doubt; see the notes after the results.", "structure": {"cell": {"a": 3.893, "c": 11.735}, "sites": [["La", "1a", 0, 0, 0], ["Cu", "1d", 0.5, 0.5, 0.5], ["Nb", "2h", 0.5, 0.5, 0.1913], ["O", "1c", 0.5, 0.5, 0], ["O", "2h", 0.5, 0.5, 0.3427], ["O", "4i", 0, 0.5, 0.155], ["Br", "1b", 0, 0, 0.5]], "relaxed_in": "r²SCAN+U (U = 3 eV on Cu)", "starting_structure": "a calculated one from the Materials Project"}, "ground_state": {"method": "r²SCAN+U", "program": "dft", "energy_above_hull_meV_per_atom": 38, "magnetic_order": "antiferromagnetic"}, "notes_on_the_results": {"notes": ["The anisotropy is not settled, since the spins' response to spin–orbit coupling could not be solved in second variation. Self-consistent runs, which don't need that response, weren't made.", "The remaining notes are on the crystal's structure and ground state.", "Another structure of this formula, one from the Materials Project in space group Pbam, lies 9 meV per atom below the crystal."]}, "run_times": {"this_calculation": ["r²SCAN single point with force-theorem magnetic anisotropy, stopped by an error (24 atoms, 56 k-points, spin-polarised): 78 s on 16 vCPUs (AMD EPYC).", "r²SCAN single point (24 atoms, 56 k-points, spin-polarised): 29 s on 16 vCPUs (AMD EPYC).", "pymatgen, Ewald sums of magnetic dipoles: 2 s on 4 vCPUs (AMD EPYC).", "Together these used 29 vCPU-minutes."]}}